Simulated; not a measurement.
{"step": "Al(CH3)2Cl* → Al(CH3)Cl* + CH3*", "face": "Al₃Sc(111)", "about": "Part of a network of reactions for the thermal atomic layer deposition of Al3Sc on itself. The slab was cut from the crystal at rev-vdW-DF2's lattice (a = 4.094 Å), and is 7.3 Å thick, with its lowest 50% of atoms held and Al and Sc outermost. In rev-vdW-DF2 it had the lowest surface energy of 9 endings of 5 low-index faces that aren't polar, each in its smallest cell, at chemical potentials midway between those of the film's equilibria with its two neighbouring solids. In rev-vdW-DF2's tests of this slab with Cl, CO and an adatom, a finer k-mesh than the energies' moved an energy of adsorption by up to 0.03 eV (2.3%), a wider cell (where the site was the same) by 0.04 eV (2.8%), and more held layers by 0.11 eV (7.6%), where the percentages are of those energies' mean size.", "method": "Plane-wave PAW DFT in our DFT code. rev-vdW-DF2 made the structures and vibrations, from starts that learned potentials proposed, and r²SCAN+rVV10, optB88-vdW and RPBE are single points on those structures. optB88-vdW is close kin to rev-vdW-DF2, so their agreement shows little, and RPBE has no dispersion, so it binds large fragments too weakly. A star marks what is adsorbed. Each fragment is alone in its cell on a clean face, where a film that grows is crowded and rough. Energies are electronic, with no zero-point energy unless they say so. The slab is Al48Sc16, with its lowest 32 atoms held, in a cell of 1.16 nm² by 25 Å, with a dipole correction. Its k-mesh is 2×2 shifted for structures and 3×3 shifted for energies, which are extrapolated from a Gaussian smearing of 0.2 eV. Each energy had a search for lower electronic states. rev-vdW-DF2's also tested for a magnet, and the other methods have spin only where it found one. Wavenumbers are with the slab held still, so by the reduced mass the stretch of a bond to one of its atoms is too low, by up to about half where that atom is much the lighter. Reactants and products are each at their lowest found, and apart, from runs that aren't among those timed here. For a metal complex that any cycle doses, a whole silane, H2, O2, O3 and N2O, that is only among the forms in which it lands from the gas. Free molecules and solids were relaxed in rev-vdW-DF2 too, in cells and meshes of their own, and each method has one cutoff for them and the slab. Atoms count as bonded within 1.22 times the sum of their covalent radii plus 0.1 Å, and hollows of different stacking aren't told apart.", "search": "The learned potential PET-MAD began 18 scans and 40 guesses with the bonds half made, and refined the lowest, which it also tried at 24 other places. Another learned potential climbed from 32 copies of the lowest tops. DFT tried 4 of the lowest paths, and a lower one may exist. Moves between sites and conformers are taken to be faster than the step. One calculator jumped between all these structures, which is the likely cause of any warning on its trajectory's energy.", "known_errors": ["Against 15 barriers of small molecules on Ru, Rh, Ir and NiAl, derived from measurements (three are those of functionals that match molecular beams, one of them RPBE), the mean absolute error was 0.41 eV (46% of the mean size) in rev-vdW-DF2, 0.50 (55%) in r²SCAN+rVV10, 0.35 (39%) in optB88-vdW and 0.16 (18%) in RPBE. On average rev-vdW-DF2 put the 7 from the gas 0.56 eV (77%) too low, the 5 splittings on the surface 0.29 eV (31%) too low and the 3 recombinations 0.28 eV (22%) too high. In rev-vdW-DF2, 29 differences between them of over 0.2 eV (0.87 on average) were 58% off, and 86% had the right sign. So rev-vdW-DF2 missed our pass mark (0.2 eV and 25%, with differences under 50% off and 85% right in sign). RPBE met it. Trends between faces are barely tested. No measured case had a halogen, a precursor or a large ligand, or was on Mo or a silicide.", "In all 26 whole reactions that were checked against tabulated enthalpies (of metal halides, carbonyls and RuO₄), all four methods put the way from the gaseous precursor to the film too far uphill, by a mean 1.6 to 1.9 eV a molecule (47% to 57% of the mean size). Their spread doesn't show this error, and how it's shared among the steps is unknown.", "A random 162 steps were searched again on PET-MAD alone, about three times as hard and from another seed. In rev-vdW-DF2 its top was over 0.1 eV lower (about 14% of a typical barrier) in 24, and that much higher in 11. Only 10 of the lower ones were converged saddles that lead to the products, and those were at most 0.5 eV lower.", "As a test of the program alone, VASP made r²SCAN+rVV10 single points on the same structures for 1099 steps of smaller fragments without spin. Its barriers differed from our DFT code's by a mean 0.004 eV (0.6% of their mean size), and by at most 0.03."], "outcome": "The top is a saddle that was converged on DFT's forces, with a negative curvature along its mode. DFT relaxations from its two sides gave the structures before and after it. Those could stop at 0.05 eV/Å, so either may be a shelf and no true minimum.", "top_above_the_reactants_eV": {"rev-vdW-DF2": 0.44, "r²SCAN+rVV10": 0.39, "optB88-vdW": 0.5, "RPBE": 0.58, "range": "0.19 eV, 40% of their mean size (0.11 eV without RPBE)"}, "top_above_the_free_molecule_eV": {"rev-vdW-DF2": -0.99, "r²SCAN+rVV10": -1.11, "optB88-vdW": -0.98, "RPBE": -0.01, "range": "1.10 eV, 142% of their mean size (0.13 eV without RPBE)", "signs": "too near zero to tell"}, "reaction_energy_eV": {"rev-vdW-DF2": -0.13, "r²SCAN+rVV10": -0.2, "optB88-vdW": -0.08, "RPBE": -0.05, "range": "0.15 eV, 130% of their mean size (0.12 eV without RPBE)", "signs": "agree"}, "rates": {"about": "By transition-state theory, at kT/h over the highest in free energy of the top and the two sides, with no tunnelling, diffusion or count of equivalent paths. Where two fragments meet, a constant is per site, and is to be multiplied by both coverages. The adsorbate's atoms vibrate harmonically on a rigid slab, with imaginary modes and those under 50 cm⁻¹ raised to that, which understates the entropy of what is loosely bound.", "°C": [200, 300, 400], "forward": {"rev-vdW-DF2_zero_point_change_to_the_top_eV": -0.03, "rev-vdW-DF2_prefactor_over_the_top_at_300_°C_per_s": "1.1e+12", "log10_rate_constant_per_s": {"rev-vdW-DF2": [7.6, 8.4, 9.0], "r²SCAN+rVV10": [8.2, 8.9, 9.3], "optB88-vdW": [7.0, 7.9, 8.5], "RPBE": [6.2, 7.2, 8.0], "range": [2.0, 1.7, 1.3], "range_without_RPBE": [1.2, 1.0, 0.8]}}, "backward": {"rev-vdW-DF2_zero_point_change_to_the_top_eV": -0.02, "rev-vdW-DF2_prefactor_over_the_top_at_300_°C_per_s": "2.1e+12", "log10_rate_constant_per_s": {"rev-vdW-DF2": [6.4, 7.4, 8.2], "r²SCAN+rVV10": [6.2, 7.3, 8.1], "optB88-vdW": [6.4, 7.4, 8.2], "RPBE": [5.8, 7.0, 7.8], "range": [0.6, 0.4, 0.4], "range_without_RPBE": [0.2, 0.1, 0.1]}}, "from_the_gas": {"about": "Of an ideal gas that is trapped at every collision, and then either leaves or takes this step, on 15 sites a nm².", "collisions_per_site_and_s_at_10_Pa": [8400.0, 7600.0, 7000.0], "log10_chance_per_collision": {"rev-vdW-DF2": [0.0, 0.0, 0.0], "r²SCAN+rVV10": [0.0, 0.0, 0.0], "optB88-vdW": [0.0, 0.0, 0.0], "RPBE": [-5.6, -5.5, -5.3], "range": [5.6, 5.5, 5.3], "range_without_RPBE": [0.0, 0.0, 0.0]}}}, "in_rev-vdW-DF2": {"apart": {"Al(CH3)2Cl*": "Al to 2 Al and 1 Sc; Cl to 1 Sc", "Al(CH3)Cl*": "Al to 2 Al and 1 Sc; Cl to 1 Sc", "CH3*": "C to 1 Al and 1 Sc; H to 1 Sc"}, "along_the_path": {"before": {"eV_against_the_top_on_the_structures_mesh": -0.47, "parting_Al1–C2_Å": 1.98, "bonded": "Al to 2 Al and 1 Sc; Cl to 1 Sc"}, "top": {"eV_against_the_top_on_the_structures_mesh": 0.0, "parting_Al1–C2_Å": 2.36, "bonded": "Al to 2 Al and 1 Sc; C to 1 Al; Cl to 1 Sc"}, "after": {"eV_against_the_top_on_the_structures_mesh": -0.58, "parting_Al1–C2_Å": 4.48, "bonded": "Al to 2 Al and 1 Sc; C to 1 Al and 1 Sc; H to 1 Sc; Cl to 1 Sc"}}, "at_the_top": {"bonds_to_the_slab_Å": {"Al1–Al(s)": [2.63, 2.76], "Al1–Sc(s)": [3.04], "C2–Al(s)": [2.22], "Cl10–Sc(s)": [2.65]}, "own_bonds_Å": {"Al1–C2": 2.36, "Al1–C6": 1.96, "Al1–Cl10": 2.25}, "bader_charge_e": -1.03, "bader_charges_e": {"Al1": 1.3, "C2": -0.83, "C6": -0.7, "Cl10": -0.83}, "work_function_eV": {"clean": 4.43, "with_it": 4.28}, "d_band_centre_of_the_bonded_atoms_when_clean_eV": 1.95, "largest_move_of_a_slab_atom_Å": 0.16, "wavenumbers_cm-1": "185i 63 74 81 105 132 147 151 161 227 247 313 354 516 603 624 653 670 1171 1187 1349 1394 1400 1410 2766 2876 2929 2977 3010 3013", "structure_Å": "Al1 0.00 0.00 2.15; C2 2.00 -1.24 2.07; H3 2.96 -1.80 1.92; H4 1.35 -1.96 2.59; H5 2.35 -0.48 2.79; C6 -0.78 -0.78 3.77; H7 -1.01 -1.84 3.63; H8 -1.72 -0.25 4.00; H9 -0.11 -0.67 4.63; Cl10 0.57 2.13 2.59; Sc(s) 0.26 2.11 -0.04; Al(s) -1.25 -0.41 -0.13; Al(s) 1.73 -0.40 0.03"}}, "notes": ["Al(CH3)2Cl* is taken as it lands from the gas, with no full bond from its Al to the slab. A form with one may be much lower, and may be the one in which it lands on another face."], "run_times": ["a search for a fragment's poses with the learned potential PET-MAD (74 atoms): 777 s on 16 vCPUs (AMD EPYC).", "a search for a step's saddles with the learned potential PET-MAD (74 atoms): 552 s on 16 vCPUs (Intel Xeon).", "rev-vdW-DF2 search for a saddle and its ends in our DFT code, with the learned potential PET-MAD choosing the steps, 2 runs (74 atoms): 470 to 722 s each on 16 vCPUs (AMD EPYC, Intel Xeon).", "rev-vdW-DF2 relaxation of a slab in our DFT code (64 atoms): 17 s on 16 vCPUs (AMD EPYC).", "rev-vdW-DF2 single point on a slab in our DFT code, with a search for lower electronic states, 3 runs (64 to 74 atoms): 14 to 239 s each on 16 vCPUs (AMD EPYC).", "r²SCAN+rVV10 single point on a slab in our DFT code, with a search for lower electronic states, 2 runs (64 to 74 atoms): 59 to 160 s each on 16 vCPUs (AMD EPYC).", "optB88-vdW single point on a slab in our DFT code, with a search for lower electronic states, 2 runs (64 to 74 atoms): 23 to 44 s each on 16 vCPUs (AMD EPYC).", "RPBE single point on a slab in our DFT code, with a search for lower electronic states, 2 runs (64 to 74 atoms): 12 to 34 s each on 16 vCPUs (AMD EPYC).", "searches for saddles and their ends with a learned potential, and not DFT (74 atoms): 30 s on one shared H100.", "rev-vdW-DF2 force constants of an adsorbate by finite differences in our DFT code, 2 runs (74 atoms): 393 to 431 s each on 16 vCPUs (AMD EPYC)."]}